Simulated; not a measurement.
{"material": "Fd-3m LaMg₂(111) on Pm-3n Nb₃Au(111)", "family": "joints between two conductors", "design": {"substrate": "Nb3Au", "film": "LaMg2", "fit": 1}, "method": "One abrupt interface between two stoichiometric slabs in vacuum, at 0 K, with the film strained to the substrate. Each crystal was relaxed beforehand in r²SCAN+rVV10 in VASP. The learned potential PET-MAD ranked its faces and endings, and with D3 chose the arrangement, and but for a ferromagnet set the film's thinning and inner displacements and each slab's far face, which DFT holds as they are. r²SCAN+rVV10 in our DFT code (PAW, 480 eV, dipole correction) relaxed up to 6 Å on each side of the interface, and the same atoms of each slab alone, for up to three pairs of endings. The values are those of the pair with the highest work of separation less what its two cuts cost in the potential.", "check_against_measurements": {"summary": "The works were compared with published values for 30 pairs. The 6 pairs of solid elements, whose values rest on estimated surface energies, were 0.27 J/m² off (root mean square), but the 24 of a metal on a carbide, nitride or boride, mostly measured as liquid drops and then raised by 28% (the median by which the solid metals' calculated surface energies exceed their liquids' measured surface tensions), were 1.3 J/m² too high on average, and their differences hardly beat predicting none (1.15 against 1.26 J/m²). The work functions of 41 faces, nearly all of elements, were 0.31 eV off, and 0.11 eV too low on average. Works between other compounds, and the distance, are unchecked. About a fifth of the library was added after this comparison: most of its magnets, ordered alloys and semimetals, every crystal of over 24 atoms, and those with Pr, Nd or a noble gas.", "properties": {"work of separation": {"bar": "missed, with an error in a change of 1.18 J/m², against a bar of 0.45 and 1.44 for predicting no change", "least_change_taken_as_resolved": "1.45 J/m²"}, "contact potential": {"bar": "missed, with an error in a change of 0.41 eV, against a bar of 0.30 and 0.82 for predicting no change", "least_change_taken_as_resolved": "0.45 eV"}}}, "known_limit": "Where a line on other endings gives only their values, their warnings weren't printed. Such an ending may have a field, charge in its bands, next to no gap or rearranged atoms, as about half of those in a test of junctions did.", "warnings": ["Nothing tests whether the two crystals would react, or whether this interface could be grown. Other faces, endings or oxygen contents can give very different values."], "substrate": {"formula": "Nb3Au", "space_group": "Pm-3n", "lattice_lengths_A": [5.203, 5.203, 5.203], "face": "(111)", "cells_in_the_ending": 1, "outer_planes_before_relaxing": "Nb₃, Au at 0.8 Å, Nb₃ at 1.5 Å, Au at 2.3 Å", "bare_work_function_eV": 3.99}, "film": {"formula": "LaMg2", "space_group": "Fd-3m", "lattice_lengths_A": [8.759, 8.759, 8.759], "face": "(111)", "cells_in_the_ending": 1, "outer_planes_before_relaxing": "La, Mg at 0.6 Å, La at 1.3 Å", "bare_work_function_eV": 3.15}, "fit": "4 cells of LaMg₂(111) on 3 of Nb₃Au(111), with [01-1] along [1-21], in 140.7 Å² and 168 atoms; the film is strained by +2.9% and +2.9% in the plane and −2.5% along its normal", "values": {"work_of_separation_J_per_m2": 2.71, "shortest_distance_across_A": 2.88, "contact_potential_eV": -0.85}, "standard_errors": {"contact_potential_eV": 0.06, "shortest_distance_across_A": 0.13}, "definitions": {"work_of_separation_J_per_m2": "The energy to part the interface into two relaxed slabs, with the film still strained.", "shortest_distance_across_A": "The shortest distance between an atom of the substrate and one of the film.", "contact_potential_eV": "The film's work function less the substrate's, on the bare faces that join.", "standard_errors": "Rough allowances for tied endings, a field in a slab or charge in r²SCAN's bands. They aren't statistical, and leave out the method's own error."}, "search": ["the learned potential PET-MAD, with D3's dispersion, relaxed 64 placings of 4 pairs of endings, and has a work of separation of 2.70 J/m² for this one", "Nb₃Au ends, before relaxing and in one cell of its face, in Nb₃, Au at 0.8 Å, Nb₃ at 1.5 Å, Au at 2.3 Å", "LaMg₂ ends, before relaxing and in one cell of its face, in La, Mg at 0.6 Å, La at 1.3 Å"], "other_endings": ["in the same DFT with Nb₃Au ending in Au, Nb₃ at 0.8 Å, Au at 1.5 Å, Nb₃ at 2.3 Å, which ranks 0.01 J/m² behind: contact potential −0.97 eV and work of separation 2.70 J/m²", "in the same DFT with Nb₃Au ending in Au, Nb₃ at 0.8 Å, Au at 1.5 Å, Nb₃ at 2.3 Å and LaMg₂ ending in Mg₃, La at 1.9 Å, Mg at 2.5 Å, which ranks 0.19 J/m² behind: contact potential −0.38 eV and work of separation 2.52 J/m²", "another pair of endings ties with the first, in this ranking or in the potential's alone, so its values could have come first"], "bonding": "shortest distance across 2.88 Å (La–Nb, the film's atom first); contacts within 1.17 times their covalent radii and 0.7 Å of both atoms' shortest: La–Nb 17.1 per nm² at 2.88–3.63 Å, Mg–Nb 8.5 per nm² at 2.95–3.27 Å, Mg–Au 2.1 per nm² at 3.02–3.03 Å, La–Au 4.3 per nm² at 3.31–3.41 Å", "structure": {"cell_A": [[0.0, 12.746, 0.0], [-11.038, -6.373, 0.0], [0.0, 0.0, 38.4]], "symbols": "Au Nb Nb Nb Au Nb Nb Nb Au Nb Nb Nb Au Nb Nb Nb Au Nb Nb Nb Au Nb Nb Nb Au Nb Nb Nb Au Nb Nb Nb Au Nb Nb Nb Au Nb Nb Nb Au Nb Nb Nb Au Nb Nb Nb Au Nb Nb Nb Au Nb Nb Nb Au Nb Nb Nb Au Nb Nb Nb Au Nb Nb Nb Au Nb Nb Nb Au Nb Nb Nb Au Nb Nb Nb Au Nb Nb Nb Au Nb Nb Nb Au Nb Nb Nb Au Nb Nb Nb Mg Mg Mg La Mg La Mg Mg Mg La Mg La Mg Mg Mg La Mg La Mg Mg Mg La Mg La Mg Mg Mg La Mg La Mg Mg Mg La Mg La Mg Mg Mg La Mg La Mg Mg Mg La Mg La Mg Mg Mg La Mg La Mg Mg Mg La Mg La Mg Mg Mg La Mg La Mg Mg Mg La Mg La", "substrate_atoms": 96, "positions_from_the_learned_potential_A": [[-7.37, 4.25, 6.67], [-4.41, 4.79, 7.35], [-5.63, 0.17, 7.34], [-8.37, 1.43, 7.35], [-3.68, 2.12, 7.85], [-6.3, 5.84, 8.68], [-9.27, 4.37, 8.68], [-6.51, 2.54, 8.68], [-7.36, -0.0, 9.61], [-4.58, 0.53, 10.11], [-1.86, 2.14, 10.11], [-4.61, 3.7, 10.11], [-7.36, 4.25, 10.9], [-6.41, 1.63, 11.69], [-1.89, 0.0, 11.69], [-10.1, 4.74, 11.69], [-3.68, 2.12, 12.4], [-8.3, 2.62, 13.13], [-5.48, 4.25, 13.13], [-8.31, 5.88, 13.13], [-7.34, 0.01, 13.89], [-2.85, 3.66, 14.7], [-5.48, 2.09, 14.72], [-2.83, 0.55, 14.73], [-7.36, 4.25, 15.21], [-4.53, 4.86, 16.31], [-5.61, -0.08, 16.23], [-8.24, 1.5, 16.3], [-3.66, 2.07, 17.14], [-6.59, 5.89, 17.37], [-9.16, 4.1, 17.37], [-6.33, 2.77, 17.38], [-0.01, 4.25, 6.67], [-8.09, -1.59, 7.35], [-9.31, 6.54, 7.34], [-1.01, 1.43, 7.35], [-7.36, 8.49, 7.85], [-9.98, -0.53, 8.68], [-1.91, 4.37, 8.68], [-10.19, -3.83, 8.68], [-11.04, 6.37, 9.61], [-8.25, 6.91, 10.11], [-5.54, 8.52, 10.11], [-8.29, -2.68, 10.11], [-0.0, 4.25, 10.9], [-10.09, -4.74, 11.69], [-5.57, 6.37, 11.69], [-2.74, 4.74, 11.69], [-7.36, -4.25, 12.4], [-0.95, 2.62, 13.12], [-9.15, -2.13, 13.11], [-0.93, 5.88, 13.11], [-11.04, 6.35, 13.89], [-6.42, -2.72, 14.72], [-9.11, -4.3, 14.69], [-6.42, 6.95, 14.72], [-0.0, 4.25, 15.19], [-8.35, -1.56, 16.01], [-9.29, 6.39, 16.29], [-0.86, 1.64, 16.01], [-7.32, -4.2, 17.13], [-10.35, -0.53, 17.44], [-1.72, 4.06, 17.44], [-10.0, -3.52, 17.44], [-3.69, -2.12, 6.67], [-0.73, 11.16, 7.35], [-1.95, 6.54, 7.34], [-4.69, 7.8, 7.35], [-0.0, 8.49, 7.85], [-2.62, -0.53, 8.68], [-5.59, -2.0, 8.68], [-2.83, 8.91, 8.68], [-3.68, 6.37, 9.61], [-0.9, 6.91, 10.11], [-9.22, 2.14, 10.11], [-0.93, 10.07, 10.11], [-3.68, 10.62, 10.9], [-2.74, 8.0, 11.69], [-9.25, 0.0, 11.69], [-6.42, -1.63, 11.69], [-11.04, 2.12, 12.4], [-4.61, 9.0, 13.13], [-1.82, 10.62, 13.12], [-4.61, -0.51, 13.12], [-3.7, 6.38, 13.89], [-10.17, 3.7, 14.72], [-1.79, 8.55, 14.72], [-10.12, 0.64, 14.7], [-3.68, 10.62, 15.27], [-0.94, 11.28, 16.24], [-1.83, 6.3, 16.01], [-4.48, 7.93, 16.23], [-0.06, 8.51, 17.14], [-3.01, -0.6, 17.61], [-5.33, -2.3, 17.6], [-2.69, 9.29, 17.61], [-7.36, 7.43, 31.73], [-10.12, 5.84, 31.73], [-4.6, 5.84, 31.73], [-7.36, 4.25, 30.03], [-9.19, -5.31, 29.35], [-5.52, 7.44, 28.8], [-11.04, -5.3, 26.93], [-8.28, -3.71, 26.93], [-8.28, 5.85, 26.93], [-5.52, 7.44, 25.14], [-7.36, 4.26, 24.46], [-9.2, 7.43, 23.79], [-3.74, 7.43, 22.07], [-6.38, 6.01, 22.12], [-6.49, -3.67, 21.96], [-9.01, 7.25, 19.81], [-5.39, 7.84, 19.26], [-7.4, 4.26, 19.65], [-1.84, 4.25, 31.73], [-4.6, 2.66, 31.73], [-10.11, -3.72, 31.73], [-1.84, 1.06, 30.03], [-3.68, 4.25, 29.35], [-11.04, -2.12, 28.8], [-5.52, 4.26, 26.93], [-2.76, 5.85, 26.93], [-2.76, 2.66, 26.93], [-11.03, -2.12, 25.14], [-1.84, 1.07, 24.46], [-3.7, 4.26, 23.78], [-9.21, -2.08, 22.14], [-0.89, 2.66, 22.14], [-0.94, 5.82, 22.14], [-3.93, 4.17, 19.82], [-0.0, 4.25, 19.8], [-1.23, 1.1, 19.07], [-7.36, 1.06, 31.73], [-10.12, -0.53, 31.73], [-4.6, -0.53, 31.73], [-7.36, -2.13, 30.03], [-9.19, 1.07, 29.35], [-5.52, 1.07, 28.8], [-11.04, 1.07, 26.93], [-8.28, 2.66, 26.93], [-8.28, -0.53, 26.93], [-5.52, 1.07, 25.14], [-7.36, -2.12, 24.46], [-9.2, 1.08, 23.79], [-3.62, 1.08, 21.96], [-6.42, -0.47, 22.07], [-6.33, 2.53, 22.12], [-9.15, 1.31, 19.82], [-5.23, 0.75, 19.26], [-7.69, -1.61, 19.06], [-1.84, 10.62, 31.73], [-4.6, 9.03, 31.73], [-10.11, 2.65, 31.73], [-1.84, 7.43, 30.03], [-3.68, -2.12, 29.35], [-11.04, 4.25, 28.8], [-5.52, -2.12, 26.93], [-2.76, -0.53, 26.93], [-2.76, 9.03, 26.93], [-11.03, 4.26, 25.14], [-1.84, 7.44, 24.46], [-3.68, -2.12, 23.73], [-9.38, 4.22, 22.14], [-0.94, 8.97, 21.95], [-0.89, 12.17, 22.07], [-3.68, -2.12, 20.54], [-0.41, 10.54, 19.27], [-2.13, 6.89, 19.07]], "relaxed_positions_A": [[-7.37, 4.25, 6.67], [-4.41, 4.79, 7.35], [-5.63, 0.17, 7.34], [-8.37, 1.43, 7.35], [-3.68, 2.12, 7.85], [-6.3, 5.84, 8.68], [-9.27, 4.37, 8.68], [-6.51, 2.54, 8.68], [-7.36, -0.0, 9.61], [-4.58, 0.53, 10.11], [-1.86, 2.14, 10.11], [-4.61, 3.7, 10.11], [-7.36, 4.25, 10.9], [-6.41, 1.63, 11.69], [-1.89, 0.0, 11.69], [-10.1, 4.74, 11.69], [-3.68, 2.12, 12.4], [-8.31, 2.6, 13.15], [-5.46, 4.24, 13.15], [-8.3, 5.9, 13.15], [-7.33, 0.01, 13.89], [-2.85, 3.68, 14.7], [-5.5, 2.09, 14.75], [-2.79, 0.53, 14.73], [-7.37, 4.25, 15.21], [-4.54, 4.86, 16.32], [-5.59, -0.08, 16.23], [-8.24, 1.49, 16.32], [-3.65, 2.09, 17.09], [-6.62, 5.89, 17.38], [-9.15, 4.08, 17.38], [-6.31, 2.79, 17.38], [-0.01, 4.25, 6.67], [-8.09, -1.59, 7.35], [-9.31, 6.54, 7.34], [-1.01, 1.43, 7.35], [-7.36, 8.49, 7.85], [-9.98, -0.53, 8.68], [-1.91, 4.37, 8.68], [-10.19, -3.83, 8.68], [-11.04, 6.37, 9.61], [-8.25, 6.91, 10.11], [-5.54, 8.52, 10.11], [-8.29, -2.68, 10.11], [-0.0, 4.25, 10.9], [-10.09, -4.74, 11.69], [-5.57, 6.37, 11.69], [-2.74, 4.74, 11.69], [-7.36, -4.25, 12.4], [-0.96, 2.62, 13.12], [-9.15, -2.14, 13.13], [-0.93, 5.9, 13.13], [-11.04, 6.34, 13.89], [-6.44, -2.69, 14.73], [-9.12, -4.31, 14.69], [-6.42, 6.93, 14.74], [0.0, 4.24, 15.2], [-8.34, -1.57, 16.04], [-9.3, 6.39, 16.31], [-0.88, 1.63, 16.04], [-7.35, -4.2, 17.09], [-10.41, -0.57, 17.49], [-1.68, 4.02, 17.49], [-10.01, -3.46, 17.48], [-3.69, -2.12, 6.67], [-0.73, 11.16, 7.35], [-1.95, 6.54, 7.34], [-4.69, 7.8, 7.35], [-0.0, 8.49, 7.85], [-2.62, -0.53, 8.68], [-5.59, -2.0, 8.68], [-2.83, 8.91, 8.68], [-3.68, 6.37, 9.61], [-0.9, 6.91, 10.11], [-9.22, 2.14, 10.11], [-0.93, 10.07, 10.11], [-3.68, 10.62, 10.9], [-2.74, 8.0, 11.69], [-9.25, 0.0, 11.69], [-6.42, -1.63, 11.69], [-11.04, 2.12, 12.4], [-4.64, 9.0, 13.15], [-1.8, 10.59, 13.14], [-4.6, -0.47, 13.15], [-3.71, 6.39, 13.89], [-10.15, 3.72, 14.73], [-1.82, 8.52, 14.73], [-10.1, 0.62, 14.69], [-3.68, 10.62, 15.23], [-0.95, 11.25, 16.23], [-1.82, 6.31, 16.03], [-4.5, 7.94, 16.24], [-0.04, 8.48, 17.09], [-3.09, -0.61, 17.58], [-5.3, -2.38, 17.57], [-2.65, 9.35, 17.57], [-7.37, 7.41, 31.9], [-10.12, 5.82, 31.9], [-4.6, 5.81, 31.9], [-7.37, 4.22, 30.2], [-9.2, -5.33, 29.52], [-5.53, 7.41, 28.97], [-11.04, -5.33, 27.1], [-8.28, -3.74, 27.1], [-8.28, 5.82, 27.1], [-5.52, 7.42, 25.31], [-7.37, 4.23, 24.63], [-9.18, 7.42, 23.92], [-3.74, 7.42, 22.18], [-6.38, 5.95, 22.21], [-6.46, -3.69, 22.11], [-8.95, 7.27, 19.82], [-5.47, 7.85, 19.36], [-7.37, 4.25, 19.64], [-1.85, 4.22, 31.9], [-4.61, 2.63, 31.9], [-10.12, -3.74, 31.9], [-1.85, 1.03, 30.2], [-3.68, 4.23, 29.52], [-11.05, -2.15, 28.97], [-5.52, 4.23, 27.1], [-2.76, 5.82, 27.1], [-2.76, 2.63, 27.1], [-11.04, -2.14, 25.31], [-1.85, 1.04, 24.63], [-3.71, 4.24, 23.92], [-9.19, -2.11, 22.24], [-0.91, 2.63, 22.25], [-0.94, 5.84, 22.25], [-3.94, 4.11, 19.82], [-0.0, 4.24, 19.91], [-1.24, 1.06, 19.13], [-7.37, 1.03, 31.9], [-10.12, -0.56, 31.9], [-4.6, -0.56, 31.9], [-7.37, -2.15, 30.2], [-9.2, 1.04, 29.52], [-5.53, 1.04, 28.97], [-11.04, 1.04, 27.1], [-8.28, 2.63, 27.1], [-8.28, -0.55, 27.1], [-5.52, 1.04, 25.31], [-7.37, -2.14, 24.63], [-9.19, 1.09, 23.91], [-3.64, 1.06, 22.11], [-6.43, -0.47, 22.18], [-6.36, 2.53, 22.19], [-9.18, 1.35, 19.81], [-5.19, 0.81, 19.35], [-7.66, -1.62, 19.14], [-1.85, 10.59, 31.9], [-4.61, 9.0, 31.9], [-10.12, 2.63, 31.9], [-1.85, 7.41, 30.2], [-3.68, -2.15, 29.52], [-11.05, 4.23, 28.97], [-5.52, -2.14, 27.1], [-2.76, -0.55, 27.1], [-2.76, 9.01, 27.1], [-11.04, 4.23, 25.31], [-1.85, 7.42, 24.63], [-3.68, -2.13, 23.97], [-9.34, 4.24, 22.21], [-0.93, 8.99, 22.11], [-0.87, 12.17, 22.18], [-3.68, -2.13, 20.6], [-0.39, 10.46, 19.35], [-2.15, 6.92, 19.13]], "largest_force_eV_per_A": 0.062}, "run_times": ["structure search with the learned potential PET-MAD and D3 (168 atoms): 417 s on 16 vCPUs (Intel Xeon).", "r²SCAN+rVV10 relaxation of a slab in our DFT code, 7 runs (72 to 168 atoms): 91 to 1,365 s each on 16 vCPUs (AMD EPYC).", "r²SCAN+rVV10 single point of a slab in our DFT code, 3 runs (168 atoms): 312 to 383 s each on 60 vCPUs (AMD EPYC).", "r²SCAN+rVV10 single point of a slab in our DFT code, 4 runs (72 to 96 atoms): 135 to 224 s each on 16 vCPUs (AMD EPYC)."]}